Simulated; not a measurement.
{"step": "Ti(CH3CH(CH3)O)3(NH3)* → Ti(CH3CH(CH3)O)3* + NH3*", "face": "TiN(100)", "about": "Part of a network of reactions for the thermal atomic layer deposition of TiN on itself. The slab was cut from the crystal at rev-vdW-DF2's lattice (a = 4.230 Å), and is 6.4 Å thick, with its lowest 50% of atoms held and N and Ti outermost. In rev-vdW-DF2 it had the lowest surface energy of 6 endings with the film's own formula, of 6 low-index faces that aren't polar, each in its smallest cell. In rev-vdW-DF2's tests of this slab with Cl, CO and an adatom, a finer k-mesh than the energies' moved an energy of adsorption by up to 0.03 eV (1.4%), a wider cell (where the site was the same) by 0.010 eV (0.5%), and more held layers by 0.12 eV (6.2%), where the percentages are of those energies' mean size. Its low work function can bring the program's warning of density in the vacuum, but 7.5 Å more vacuum moved the energies of NH₃, NH₂ and Br by under 0.001 eV (0.1% of their binding). Vibrations are taken on a rigid slab, so by the reduced mass the stretch of a bond to one of its N, other than H's, can be a quarter or more too low.", "method": "Plane-wave PAW DFT in our DFT code. rev-vdW-DF2 made the structures and vibrations, from starts that learned potentials proposed, and r²SCAN+rVV10, optB88-vdW and RPBE are single points on those structures. optB88-vdW is close kin to rev-vdW-DF2, so their agreement shows little, and RPBE has no dispersion, so it binds large fragments too weakly. A star marks what is adsorbed. Each fragment is alone in its cell on a clean face, where a film that grows is crowded and rough. Energies are electronic, with no zero-point energy unless they say so. The slab is Ti60N60, with its lowest 60 atoms held, in a cell of 1.34 nm² by 25 Å, with a dipole correction. Its k-mesh is 2×2 shifted for structures and 2×2 shifted for energies, which are extrapolated from a Gaussian smearing of 0.2 eV. Each energy had a search for lower electronic states. rev-vdW-DF2's also tested for a magnet, and the other methods have spin only where it found one. Wavenumbers are with the slab held still, so by the reduced mass the stretch of a bond to one of its atoms is too low, by up to about half where that atom is much the lighter. Reactants and products are each at their lowest found, and apart, from runs that aren't among those timed here. Atoms count as bonded within 1.22 times the sum of their covalent radii plus 0.1 Å, and hollows of different stacking aren't told apart.", "search": "The learned potential PET-MAD began 36 scans and 80 guesses with the bonds half made, and refined the lowest, which it also tried at 24 other places. Another learned potential climbed from 32 copies of the lowest tops. DFT tried 4 of the lowest paths, and a lower one may exist. Moves between sites and conformers are taken to be faster than the step. One calculator jumped between all these structures, which is the likely cause of any warning on its trajectory's energy.", "known_errors": ["Against 15 barriers of small molecules on Ru, Rh, Ir and NiAl, derived from measurements (three are those of functionals that match molecular beams, one of them RPBE), the mean absolute error was 0.41 eV (46% of the mean size) in rev-vdW-DF2, 0.50 (55%) in r²SCAN+rVV10, 0.35 (39%) in optB88-vdW and 0.16 (18%) in RPBE. On average rev-vdW-DF2 put the 7 from the gas 0.56 eV (77%) too low, the 5 splittings on the surface 0.29 eV (31%) too low and the 3 recombinations 0.28 eV (22%) too high. In rev-vdW-DF2, 29 differences between them of over 0.2 eV (0.87 on average) were 58% off, and 86% had the right sign. So rev-vdW-DF2 missed our pass mark (0.2 eV and 25%, with differences under 50% off and 85% right in sign). RPBE met it. Trends between faces are barely tested. No measured case had a halogen, a precursor or a large ligand, or was on Mo or a silicide.", "In all 26 whole reactions that were checked against tabulated enthalpies (of metal halides, carbonyls and RuO₄), all four methods put the way from the gaseous precursor to the film too far uphill, by a mean 1.6 to 1.9 eV a molecule (47% to 57% of the mean size). Their spread doesn't show this error, and how it's shared among the steps is unknown.", "A random 162 steps were searched again on PET-MAD alone, about three times as hard and from another seed. In rev-vdW-DF2 its top was over 0.1 eV lower (about 14% of a typical barrier) in 24, and that much higher in 11. Only 10 of the lower ones were converged saddles that lead to the products, and those were at most 0.5 eV lower.", "As a test of the program alone, VASP made r²SCAN+rVV10 single points on the same structures for 1099 steps of smaller fragments without spin. Its barriers differed from our DFT code's by a mean 0.004 eV (0.6% of their mean size), and by at most 0.03."], "outcome": "The top is a saddle that was converged on DFT's forces, with a negative curvature along its mode. DFT relaxations from its two sides gave the structures before and after it. Those could stop at 0.05 eV/Å, so either may be a shelf and no true minimum. The saddle's mode hardly changes the reacting Ti–N distance, so it's mainly another motion, such as a turn, a slide or an approach to the slab.", "top_above_the_reactants_eV": {"rev-vdW-DF2": 0.28, "r²SCAN+rVV10": 0.29, "optB88-vdW": 0.28, "RPBE": 0.2, "range": "0.09 eV, 34% of their mean size (0.01 eV without RPBE)"}, "reaction_energy_eV": {"rev-vdW-DF2": 0.08, "r²SCAN+rVV10": 0.23, "optB88-vdW": 0.16, "RPBE": -0.57, "range": "0.80 eV, 308% of their mean size (0.15 eV without RPBE)", "signs": "differ, but only by RPBE's"}, "rates": {"about": "By transition-state theory, at kT/h over the highest in free energy of the top and the two sides, with no tunnelling, diffusion or count of equivalent paths. Where two fragments meet, a constant is per site, and is to be multiplied by both coverages. The adsorbate's atoms vibrate harmonically on a rigid slab, with imaginary modes and those under 50 cm⁻¹ raised to that, which understates the entropy of what is loosely bound.", "°C": [200, 300, 400], "forward": {"rev-vdW-DF2_zero_point_change_to_the_top_eV": -0.01, "rev-vdW-DF2_prefactor_over_the_top_at_300_°C_per_s": "8.9e+12", "log10_rate_constant_per_s": {"rev-vdW-DF2": [10.0, 10.6, 11.0], "r²SCAN+rVV10": [10.0, 10.6, 10.9], "optB88-vdW": [10.1, 10.6, 11.0], "RPBE": [11.0, 11.3, 11.6], "range": [1.0, 0.7, 0.7], "range_without_RPBE": [0.1, 0.0, 0.1]}}, "backward": {"rev-vdW-DF2_zero_point_change_to_the_top_eV": -0.02, "rev-vdW-DF2_prefactor_over_the_top_at_300_°C_per_s": "8.4e+10", "log10_rate_constant_per_s": {"rev-vdW-DF2": [9.0, 9.3, 9.6], "r²SCAN+rVV10": [10.6, 10.6, 10.7], "optB88-vdW": [9.9, 10.0, 10.2], "RPBE": [2.9, 4.3, 5.3], "range": [7.7, 6.3, 5.4], "range_without_RPBE": [1.6, 1.3, 1.1]}}}, "in_rev-vdW-DF2": {"apart": {"Ti(CH3CH(CH3)O)3(NH3)*": "Ti to 1 N and 4 Ti; O to 1 Ti (×3)", "Ti(CH3CH(CH3)O)3*": "Ti to 1 N and 4 Ti; O to 1 Ti (×2)", "NH3*": "N to 1 Ti"}, "along_the_path": {"before": {"eV_against_the_top_on_the_structures_mesh": -0.27, "parting_Ti1–N35_Å": 2.29, "bonded": "Ti to 1 N and 4 Ti; O to 1 Ti (×3)"}, "top": {"eV_against_the_top_on_the_structures_mesh": 0.0, "parting_Ti1–N35_Å": 2.99, "bonded": "Ti to 1 N and 3 Ti; O to 1 Ti (×2); N to 1 Ti"}, "after": {"eV_against_the_top_on_the_structures_mesh": -0.09, "parting_Ti1–N35_Å": 3.06, "bonded": "Ti to 1 N and 3 Ti; O to 1 Ti (×2); N to 1 Ti"}}, "at_the_top": {"bonds_to_the_slab_Å": {"Ti1–N(s)": [1.99], "Ti1–Ti(s)": [2.62, 2.97, 2.97], "O12–Ti(s)": [2.18], "O34–Ti(s)": [2.18], "N35–Ti(s)": [2.31]}, "own_bonds_Å": {"C2–C6": 1.53, "C6–C8": 1.53, "Ti1–O12": 1.97, "C6–O12": 1.43, "C13–C17": 1.52, "C17–C19": 1.53, "Ti1–O23": 1.85, "C17–O23": 1.41, "C24–C28": 1.53, "C28–C30": 1.53, "Ti1–O34": 1.97, "C28–O34": 1.43}, "bader_charge_e": -0.36, "bader_charges_e": {"Ti1": 1.71, "C2": 0.0, "C6": 0.52, "C8": 0.02, "O12": -1.18, "C13": 0.03, "C17": 0.56, "C19": 0.02, "O23": -1.17, "C24": 0.02, "C28": 0.53, "C30": -0.0, "O34": -1.18, "N35": -1.11}, "work_function_eV": {"clean": 3.18, "with_it": 2.41}, "d_band_centre_of_the_bonded_atoms_when_clean_eV": 0.79, "largest_move_of_a_slab_atom_Å": 0.16, "wavenumbers_cm-1": "108i 38 52 56 60 69 75 84 105 110 116 125 128 150 166 179 190 197 209 210 230 234 246 253 267 279 291 296 305 323 343 400 404 417 427 433 435 463 525 537 554 570 817 819 831 881 892 893 900 902 902 933 939 984 1057 1095 1098 1100 1102 1105 1111 1140 1147 1149 1286 1306 1308 1310 1321 1322 1324 1326 1332 1343 1345 1351 1408 1414 1414 1420 1426 1428 1430 1434 1435 1447 1460 1467 1581 1586 2812 2837 2844 2913 2913 2920 2921 2928 2937 2978 2979 2987 2988 2989 2997 3001 3002 3007 3012 3032 3040 3297 3411 3423", "structure_Å": "Ti1 0.00 0.00 1.94; C2 -2.60 -2.69 3.06; H3 -3.08 -3.00 4.00; H4 -2.82 -3.46 2.31; H5 -3.02 -1.73 2.74; C6 -1.09 -2.57 3.26; H7 -0.90 -1.95 4.16; C8 -0.44 -3.94 3.47; H9 -0.62 -4.58 2.59; H10 0.65 -3.85 3.62; H11 -0.87 -4.44 4.35; O12 -0.47 -1.90 2.15; C13 -3.80 1.00 3.32; H14 -4.17 0.65 2.34; H15 -4.56 1.67 3.73; H16 -3.70 0.13 3.98; C17 -2.46 1.72 3.17; H18 -2.62 2.61 2.53; C19 -1.94 2.17 4.53; H20 -1.79 1.29 5.19; H21 -2.67 2.84 5.02; H22 -0.99 2.70 4.44; O23 -1.52 0.88 2.54; C24 3.26 2.25 3.46; H25 3.51 2.88 4.33; H26 3.75 2.69 2.57; H27 3.69 1.25 3.64; C28 1.75 2.19 3.24; H29 1.28 1.76 4.15; C30 1.17 3.59 3.02; H31 0.13 3.53 2.68; H32 1.20 4.17 3.96; H33 1.77 4.14 2.27; O34 1.45 1.32 2.15; N35 2.56 -1.53 2.23; H36 3.43 -2.07 2.32; H37 1.80 -2.05 2.69; H38 2.68 -0.62 2.69; Ti(s) -1.43 0.85 -0.08; Ti(s) 1.60 1.56 -0.01; Ti(s) -0.62 -2.15 0.00; N(s) 0.48 -0.29 0.03; Ti(s) 2.38 -1.43 -0.07"}}, "notes": ["Whatever has over nine atoms other than H is in a wider cell than the rest. Each energy is taken against its own cell's clean slab."], "run_times": ["a search for a fragment's poses with the learned potential PET-MAD (158 atoms): 1,637 s on 16 vCPUs (AMD EPYC).", "a search for a step's saddles with the learned potential PET-MAD (158 atoms): 5,419 s on 16 vCPUs (Intel Xeon).", "rev-vdW-DF2 search for a saddle and its ends in our DFT code, with the learned potential PET-MAD choosing the steps, 2 runs (158 atoms): 1,033 to 6,119 s each on 16 vCPUs (AMD EPYC, Intel Xeon).", "rev-vdW-DF2 relaxation of a slab in our DFT code (120 atoms): 53 s on 16 vCPUs (AMD EPYC).", "rev-vdW-DF2 single point on a slab in our DFT code, with a search for lower electronic states, 3 runs (120 to 158 atoms): 85 to 949 s each on 16 vCPUs (AMD EPYC, Intel Xeon).", "r²SCAN+rVV10 single point on a slab in our DFT code, with a search for lower electronic states, 2 runs (120 to 158 atoms): 297 to 442 s each on 16 vCPUs (Intel Xeon).", "optB88-vdW single point on a slab in our DFT code, with a search for lower electronic states, 2 runs (120 to 158 atoms): 63 to 182 s each on 16 vCPUs (AMD EPYC, Intel Xeon).", "RPBE single point on a slab in our DFT code, with a search for lower electronic states, 2 runs (120 to 158 atoms): 45 to 47 s each on 16 vCPUs (AMD EPYC, Intel Xeon).", "searches for saddles and their ends with a learned potential, and not DFT (158 atoms): 58 s on one shared H100.", "rev-vdW-DF2 force constants of an adsorbate by finite differences in our DFT code, 7 runs (158 atoms): 852 to 3,497 s each on 16 vCPUs (AMD EPYC, Intel Xeon)."]}